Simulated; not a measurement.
{"formula": "LiUBrF4", "space_group": "C2/m", "property": "altermagnetism and spin splitting", "method": {"name": "r²SCAN+U (U = 1 eV on uranium)", "program": "dft", "known_error": "Its classing of a given order agreed with a second analysis for all 137 antiferromagnets in our tests, so it is as sure as the calculated order and structure."}, "notes": ["The values leave out spin–orbit coupling.", "The remaining notes are on the crystal's structure and ground state.", "The moments on uranium are the spins alone, without the orbital moment, which opposes the spin and is usually as large or larger. The real moments on uranium, and their order, may be quite different, or they may vanish.", "In our tests on UO₂, CeO₂ and CeF₃, the gap in r²SCAN+U was about 1 to 3 eV too narrow (against the measured gaps in Chen and Kaltsoyannis, J. Phys. Chem. C 126, 11426, 2022; Lukens et al., Chemical Science, 2023; and Itoh et al., Journal of Luminescence, 2009).", "r²SCAN+U can choose the wrong magnetic order, or give one to a crystal that really has none."], "values": {"is_altermagnet": false, "largest_spin_moment_within_a_sphere_μB": 1.63}, "structure": {"cell": {"a": 10.553, "b": 7.135, "c": 7.034, "beta": 107.78}, "sites": [["Li", "4i", 0.1316, 0, 0.2767], ["U", "4i", 0.2618, 0, 0.8717], ["Br", "4i", 0.4951, 0, 0.246], ["F", "4i", 0.0524, 0, 0.8165], ["F", "4i", 0.194, 0, 0.549], ["F", "8j", 0.2088, 0.1878, 0.1415]], "relaxed_in": "r²SCAN+U (U = 1 eV on uranium)", "starting_structure": "a calculated one from the Alexandria database"}, "ground_state": {"method": "r²SCAN+U", "program": "dft", "energy_above_hull_meV_per_atom": 35, "magnetic_order": "antiferromagnetic"}, "notes_on_the_results": {"notes": ["In the calculated order, spins are opposed in all of the U–U pairs at 4.04 Å and in all at 4.80 Å. The real crystal's pattern can be another.", "It isn't an altermagnet, since an inversion takes one spin's atoms to the other's, which makes the two spins' bands the same at every k-point. None of the orders that were searched is one."]}}